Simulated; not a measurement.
{"formula": "Na6FeF8", "space_group": "Immm", "property": "refractive index and optical absorption", "method": {"name": "r²SCAN+U by independent particles, moved to HSE06's gap, without excitons, local fields, phonons or spin–orbit coupling", "program": "dft", "known_error": "We have no test on magnets, and in our tests on 54 other crystals with direct gaps over 1.2 eV, it missed the refractive index measured below the gap by 3% on average."}, "notes": ["In a magnet one shift for all transitions is crude, and those within an ion's own shell, which colour many such crystals, are missing.", "The onsets share the error of HSE06's gap. In our tests on 44 magnetic insulators of 3d metals, HSE06 missed the measured gap, mostly an edge of absorption, by 0.7 eV on average, and was usually too wide.", "The remaining notes are on the crystal's structure and ground state.", "In our tests on five chlorides and bromides, the gap in r²SCAN with a U was up to 1.5 eV too narrow. We have tested no fluoride, whose gap may be several eV too narrow.", "r²SCAN+U can choose the wrong magnetic order, or give one to a crystal that really has none.", "With a U, an order of the d orbitals can distort a crystal far more than it really does."], "caution": "The crystal's structure or ground state is in some doubt; see the notes after the results.", "values": {"refractive_index_at_long_wavelengths": 1.36, "electronic_permittivity": 1.86, "refractive_index_at_589_nm": 1.37, "abbe_number": 77, "onset_of_direct_absorption_at_1_per_μm_eV": 7.46, "onset_above_band_gap_eV": 3.85, "onset_of_direct_absorption_at_10_per_μm_eV": 8.07, "direct_absorption_at_589_nm_per_μm": 0, "efficiency_of_an_ideal_solar_cell_0.5_μm_thick_by_direct_absorption_percent": 0.0}, "structure": {"cell": {"a": 6.467, "b": 6.53, "c": 9.21}, "sites": [["Na", "2a", 0, 0, 0], ["Na", "2c", 0.5, 0.5, 0], ["Na", "8k", 0.25, 0.25, 0.25], ["Fe", "2b", 0, 0.5, 0.5], ["F", "4i", 0, 0, 0.2493], ["F", "4j", 0.5, 0, 0.2282], ["F", "8n", 0.2778, 0.2259, 0]], "relaxed_in": "r²SCAN+U (U = 2.5 eV on Fe)", "starting_structure": "a calculated one, made by putting other elements into a structure from the Materials Project or the Crystallography Open Database and relaxing it with the learned potential PET-OMat"}, "ground_state": {"method": "r²SCAN+U", "program": "dft", "energy_above_hull_meV_per_atom": 11, "magnetic_order": "ferromagnetic", "kind_of_order_is_decided_in_this_method": false}, "notes_on_the_results": {"notes": ["Every transition is moved up by 0.55 eV, which makes the least direct gap 3.77 eV, as in HSE06. The band gap in HSE06 is 3.61 eV, and without a phonon or the flip of a spin nothing is absorbed between the two.", "The transition across r²SCAN+U's least direct gap, at Γ, is forbidden or nearly so: its Kane energy 2|p|²/m is under 0.01 eV. No transition at that point up to 3.0 eV higher has a mean Kane energy of 1 eV.", "Direct absorption that is under 1 per μm, but can still matter in a thick piece, begins at the least direct gap of 3.77 eV.", "Some polarisation reaches 1 per μm at 7.35 eV, and at 7.51 eV all of them do, a spread of 0.16 eV. By axis, it is first reached at 7.51 eV along a, 7.51 eV along b and 7.35 eV along c.", "Up to 11 eV, the mean ε₂, smoothed by 0.1 eV, has peaks of 0.93 at 8.6 eV, 0.97 at 9.7 eV and 1.1 at 10.6 eV.", "The remaining notes are on the crystal's structure and ground state.", "The crystal's structure is within 0.1 Å of space group Fm-3m.", "The crystal's relaxation began in space group Fm-3m with 15 atoms in the primitive cell, and didn't keep that symmetry.", "The magnetic order is undecided, since the lowest states are too close to rank with confidence.", "The gap depends on the order: in r²SCAN+U and on the same k-points, another state, with opposed spins and no net moment, has a gap that is 0.09 eV wider."]}, "run_times": {"this_property": ["HSE06 single point with band energies (15 atoms, 3×3×3 k-mesh, bands at 5 k-points, spin-polarised): 15 s on 16 vCPUs (AMD EPYC).", "r²SCAN+U single point with independent-particle optics (15 atoms, 192 k-points, 114 bands, k·p interpolation between the k-points, spin-polarised): 27 s on 16 vCPUs (AMD EPYC).", "r²SCAN+U single point with independent-particle optics (15 atoms, 192 k-points, 1 k-point for the optics, 29 empty bands, spin-polarised): 22 s on 16 vCPUs (Intel Xeon).", "Together these used 17 vCPU-minutes."]}}